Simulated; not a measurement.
{"defect": "a vacancy of O", "place": "0.4 Å into the amorphous HfO₂ from interface 2, the lower cation-terminated (001) face of GaAs under HfO₂", "stack": "HfO₂ on Ga-terminated GaAs(001)", "series": ["the O vacancy in a stack of HfO₂ on Ga-terminated GaAs(001), by its depth at interface 2, the lower cation-terminated (001) face of GaAs under HfO₂"], "model": "The clean cell has 215 atoms and is 11.3 × 11.3 Å in the plane. It repeats 15 Å of GaAs and 13 Å of amorphous HfO₂, with no vacuum. The cell is a periodic stack of 15 Å of GaAs(001), at its own r²SCAN lattice in the plane, and 13 Å of amorphous HfO₂, of about 9.5 g/cm³. The channel's two faces have 30 Ga–O and 2 Ga–H bonds. The film has just enough oxygen to close every shell. The learned potentials NEP89 and PET-MAD melted the film and cooled it over about 160 ps, with restraints that kept the faces' chosen bonds, the layers and a small dipole, and kept it from crystallising. It was chosen from several such quenches for a clean gap and a weak field in the channel, in r²SCAN. r²SCAN made and undid 12 defects in it, to let it settle, and relaxed its atoms and its period. A real interface has many local structures, and this is only one model.", "method": "Plane-wave PAW DFT in our DFT code, with waves that fade out about a cutoff of 510 eV and end at 561, the one k-point (¼, ¼, ¼) and 0.01 eV of Gaussian smearing. The meta-GGA r²SCAN and the screened hybrid HSE06 each relaxed all the atoms, at a fixed lattice. The learned potential PET-MAD, which knows no charge, relaxed 46 starts near this site and proposed 14 forms. Rough neutral single points, and then the relaxed states' orbitals, suggested which charges could be stable with the Fermi level between about -1.6 and 2.8 eV on HSE06's scale below. No charge past ±4 was tried, nor past ±2 in a cell that differs from the clean one only by an O atom or an added H. r²SCAN relaxed the likeliest forms, and some that were built by rule, with the charge +2, +1, 0, −1 or −2. In each charge that it held, it also relaxed any new form among the lowest two that another learned potential found from those forms and 32 or more distortions. That search had two rounds, whose starts and forms are counted together, repeats included. The second had more and other distortions, and handed up to twice as many forms to r²SCAN. HSE06 relaxed the lowest of them and further starts, with the charge +2, +1, 0, −1 or −2. Each charge's lowest state was then solved again, in every functional, with a free spin and a search for lower electronic states. A charge counts only if it stays at the defect. Its periodic images are removed by this study's own solution of Komsa and Pasquarello's model, with a Gaussian charge and a fitted dipole between layers of calculated permittivity, lined up at the far atoms. As a check, HSE06 relaxed each state again in a cell of twice the area, without that search. A layer's band edges are calculated apart, in the same functional on a k-mesh, and lined up by the potential at its inner atoms. They are the bulk material's, and lack a thin layer's confinement, though a monolayer's are those of the lone sheet. A crystal's have r²SCAN's shift from spin–orbit coupling, which nothing else has, and a glass's lie in the tails of its bands. No energy has vibrations or temperature.", "known_errors": "Against 10 measured levels of dangling bonds at Si and SiC under SiO₂, HSE06 was 0.58 eV off on average (28% of the gap). That failed our check, as it did no better between like cases than predicting no change. On Si its +1/0 levels were on average 0.31 eV too low (28%), and its 0/−1 levels 0.13 eV too high (12%). On SiC those of a C adatom over a second-layer C, which may not be the measured centre, were 2.01 eV too high (62%). Against 46 measured levels of main-group defects in bulk crystals, placed in the middle of such stacks' channels, HSE06 gave a value for 43, and was 0.13 eV off on average (7% of the gap). That missed our marks, but beat predicting no change between like cases. Against 24 measured levels of transition metals placed likewise, HSE06 was 0.18 eV off on average (13% of the gap). That passed our check. Against 9 measured levels in insulators, which are less surely assigned, HSE06 gave a value for 7, and was 0.54 eV off on average (8% of the insulator's calculated gap), mostly too low. That missed our marks, but beat predicting no change between like cases. Against 36 measured valence offsets at insulators, HSE06 was 0.73 eV off on average (36% of their size), mostly too low. That missed our marks, but beat predicting no change between like cases. HSE06's isotropic hyperfine couplings were a median of 22% from 9 measured ones. That missed our marks, but beat predicting no change between like cases. This stack's HSE06 barrier for holes from GaAs into amorphous HfO₂, as a mean over its interfaces, is 0.19 eV (8%) under the median of 3 laboratories' measurements, which span 0.8 eV. This stack's HSE06 barrier for electrons from the valence edge of GaAs into amorphous HfO₂, as a mean over its interfaces, is 0.06 eV (2%) over one laboratory's measurement. A 4×4 k-mesh moved r²SCAN's formation energies of seven defects by up to 0.03 eV (about 1%) in a stack on Si that is 12 Å wide, and a Si vacancy's by 0.18 eV (about 5%) in one of 11 Å. The search for forms had one round unless the method says two, and it can miss a lower one, above all in a glass. After one round, a harder search put some charge over 0.1 eV lower in r²SCAN in 18 of 70 random defects, by 0.55 eV on average (19% of those formation energies) and up to 1.3. After two, a third round did so in 8 of 50 others, by 0.47 eV on average (23% of those formation energies) and up to 1.0. A state with fewer than two unpaired electrons had our DFT code's light search for lower electronic states, and its standard one lowered none of 180 such states. In 139 defects, VASP's r²SCAN levels on the same structures differed by 0.02 eV on average (0.8% of the first layer's HSE06 gap).", "notes": ["No vacancy was annealed. An ionic glass can close up around an ionised one, so charge +2 may reach lower forms, which would raise its levels. In two bulk cells of amorphous IGZO, anneals gained 0.5 to 0.9 eV, though much of that may have been the glass's own ageing.", "The defect may have further levels in its own layer's wider gap, since a charge whose orbital lies in the bands of GaAs can't be kept on it here.", "At a level outside the gap of GaAs, one of the two charges would in time give its carrier to those bands. It stays at the defect here, since this thin cell's gap is wider or its own atoms hold it."], "conventions": "Edges, levels and orbitals count from each functional's own valence edge of GaAs, where that layer comes nearest to the defect. A formation energy has the Fermi level there, and exchanges atoms with O₂ molecules. Atoms keep their numbers in the clean stack. The near atoms' places count from the defect's centre, with z across the layers. Each is at its periodic image nearest that, so a bond may cross the cell's edge. An IAO charge is an atom's charge in our DFT code's intrinsic atomic orbitals. A distortion includes any shift of whole layers against each other, which so small a cell can exaggerate.", "the_site_in_the_clean_stack_in_HSE06": {"atoms": [{"atom": "O103", "bonds_angstrom": ["Ga 1.875", "Ga 1.883", "Hf 2.367"], "bond_angles_degrees": [90.5, 125.2, 139.9], "iao_charge": -0.81}], "distances_between_its_neighbours_angstrom": [3.04, 3.34, 3.99]}, "band_edges_eV": {"HSE06": {"GaAs": {"valence": 0.0, "conduction": 1.25}, "amorphous HfO₂": {"valence": -2.2, "conduction": 3.36}}, "HISS": {"GaAs": {"valence": 0.0, "conduction": 1.62}, "amorphous HfO₂": {"valence": -2.57, "conduction": 3.78}}, "TASK": {"GaAs": {"valence": 0.0, "conduction": 1.56}, "amorphous HfO₂": {"valence": -1.79, "conduction": 3.53}}, "r²SCAN": {"GaAs": {"valence": 0.0, "conduction": 0.85}, "amorphous HfO₂": {"valence": -1.66, "conduction": 2.79}}, "G₀W₀ from HSE06, in the bulk crystal, on HSE06's scale, with no like correction to the defect's levels": {"known_error": "G₀W₀'s edges aren't shown to be better than the hybrids'. It has no vertex terms or vibrations, its gap of Si is 1.41 eV, or 26% over the 1.12 measured at room temperature, and a start from r²SCAN made seven crystals' gaps 6 to 15% narrower.", "GaAs": {"valence": -0.58, "conduction": 0.91}}}, "lowest held charges as the Fermi level rises through the gap of GaAs": {"HSE06": ["+2", "0"], "HISS": ["+2", "0"], "TASK": ["0"], "r²SCAN": ["0"]}, "charge_transition_levels": [{"charges": "+2/+1", "eV": {"HSE06": 0.37, "HISS": 0.57, "TASK": 0.22, "r²SCAN": 0.08}, "against GaAs": {"in the gap": ["HSE06", "HISS", "TASK", "r²SCAN"]}, "in_HSE06": {"both_charges_can_be_the_lowest": false, "mass_weighted_distortion_angstrom_root_u": 6.6, "from the edges of GaAs, eV": {"over_valence": 0.37, "under_conduction": 0.87}, "from the edges of amorphous HfO₂, eV": {"over_valence": 2.57, "under_conduction": 2.98}, "at the fixed atoms of charge +2": {"vertical_level_eV": 1.14, "relaxation_energy_eV": 0.77}, "eV in a cell of twice the area": 0.37}}, {"charges": "+2/0", "eV": {"HSE06": 0.08, "HISS": 0.28, "TASK": -0.1, "r²SCAN": -0.18}, "against GaAs": {"in the gap": ["HSE06", "HISS"], "under the valence edge": ["TASK", "r²SCAN"]}, "in_HSE06": {"both_charges_can_be_the_lowest": true, "mass_weighted_distortion_angstrom_root_u": 12.2, "note": "The two charges differ in their bonds, so the distortion and any relaxation energy include that rebonding, which may have a barrier.", "from the edges of GaAs, eV": {"over_valence": 0.08, "under_conduction": 1.17}, "from the edges of amorphous HfO₂, eV": {"over_valence": 2.27, "under_conduction": 3.28}, "eV in a cell of twice the area": 0.07}}, {"charges": "+1/0", "eV": {"HSE06": -0.22, "HISS": -0.02, "TASK": -0.42, "r²SCAN": -0.44}, "against GaAs": {"under the valence edge": ["HSE06", "HISS", "TASK", "r²SCAN"]}, "in_HSE06": {"both_charges_can_be_the_lowest": false, "mass_weighted_distortion_angstrom_root_u": 5.8, "note": "The two charges differ in their bonds, so the distortion and any relaxation energy include that rebonding, which may have a barrier.", "from the edges of GaAs, eV": {"over_valence": -0.22, "under_conduction": 1.47}, "from the edges of amorphous HfO₂, eV": {"over_valence": 1.97, "under_conduction": 3.58}, "at the fixed atoms of charge +1": {"vertical_level_eV": 0.73, "relaxation_energy_eV": 0.95}, "eV in a cell of twice the area": -0.23}}, {"charges": "0/−1", "eV": {"HSE06": 1.78, "HISS": 2.08, "TASK": 1.84, "r²SCAN": 1.45}, "against GaAs": {"over the conduction edge": ["HSE06", "HISS", "TASK", "r²SCAN"]}, "in_HSE06": {"both_charges_can_be_the_lowest": false, "note": "The two charges differ in their bonds, so the distortion and any relaxation energy include that rebonding, which may have a barrier.", "from the edges of GaAs, eV": {"over_valence": 1.78, "under_conduction": -0.53}, "from the edges of amorphous HfO₂, eV": {"over_valence": 3.98, "under_conduction": 1.58}, "at the fixed atoms of charge −1": {"vertical_level_eV": 1.08, "relaxation_energy_eV": 0.7}, "eV in a cell of twice the area": 1.78}}, {"charges": "0/−2", "eV": {"HSE06": 1.69, "HISS": 2.0, "TASK": 1.78, "r²SCAN": 1.41}, "against GaAs": {"over the conduction edge": ["HSE06", "HISS", "TASK", "r²SCAN"]}, "in_HSE06": {"both_charges_can_be_the_lowest": true, "mass_weighted_distortion_angstrom_root_u": 17.8, "note": "The two charges differ in their bonds, so the distortion and any relaxation energy include that rebonding, which may have a barrier.", "from the edges of GaAs, eV": {"over_valence": 1.69, "under_conduction": -0.45}, "from the edges of amorphous HfO₂, eV": {"over_valence": 3.89, "under_conduction": 1.66}, "eV in a cell of twice the area": 1.68}}, {"charges": "−1/−2", "eV": {"HSE06": 1.61, "HISS": 1.92, "TASK": 1.73, "r²SCAN": 1.37}, "against GaAs": {"over the conduction edge": ["HSE06", "HISS", "TASK", "r²SCAN"]}, "in_HSE06": {"both_charges_can_be_the_lowest": false, "mass_weighted_distortion_angstrom_root_u": 15.2, "note": "The two charges differ in their bonds, so the distortion and any relaxation energy include that rebonding, which may have a barrier.", "from the edges of GaAs, eV": {"over_valence": 1.61, "under_conduction": -0.36}, "from the edges of amorphous HfO₂, eV": {"over_valence": 3.81, "under_conduction": 1.75}, "at the fixed atoms of charge −2": {"vertical_level_eV": 0.6, "relaxation_energy_eV": 1.01}, "eV in a cell of twice the area": 1.58}}], "U = E(q+1) + E(q−1) − 2E(q), in eV, by q": {"+1": {"HSE06": -0.6, "HISS": -0.59, "TASK": -0.64, "r²SCAN": -0.52}, "0": {"HSE06": 2.0, "HISS": 2.1, "TASK": 2.26, "r²SCAN": 1.88}, "−1": {"HSE06": -0.17, "HISS": -0.15, "TASK": -0.11, "r²SCAN": -0.08}}, "charge_states": [{"charge": "+2", "formation_energy_eV": {"HSE06": 3.82, "HISS": 3.78, "r²SCAN": 4.53}, "in_HSE06": {"net_spin_moment_mu_B": 0, "atoms": [{"atom": "Ga6", "bonds_angstrom": {"O110": 1.828, "As14": 2.384, "As15": 2.44}, "bond_angles_degrees": [108.0, 121.6, 129.9], "iao_charge": 0.52, "iao_charge_in_the_clean_stack": 0.6}, {"atom": "Ga5", "bonds_angstrom": {"O109": 1.818, "As13": 2.397, "As10": 2.425}, "bond_angles_degrees": [113.6, 115.0, 131.4], "iao_charge": 0.57, "iao_charge_in_the_clean_stack": 0.62}, {"atom": "Hf212", "bonds_angstrom": {"O214": 1.953, "O171": 2.0, "O109": 2.07, "O210": 2.071, "O175": 2.072}, "iao_charge": 1.51, "iao_charge_in_the_clean_stack": 1.56}, {"atom": "O161", "bonds_angstrom": {"Hf116": 2.016, "Hf137": 2.15, "Hf160": 2.219}, "bond_angles_degrees": [94.0, 113.1, 146.6], "iao_charge": -0.78, "iao_charge_in_the_clean_stack": -0.8}, {"atom": "Hf189", "bonds_angstrom": {"O150": 1.987, "O152": 1.997, "O162": 2.062, "O122": 2.094, "O114": 2.11, "H96": 2.211}, "iao_charge": 1.53, "iao_charge_in_the_clean_stack": 1.54}, {"atom": "O204", "bonds_angstrom": {"Hf156": 1.959, "Hf160": 1.961}, "bond_angles_degrees": [159.0], "iao_charge": -0.75, "iao_charge_in_the_clean_stack": -0.78}], "distances_across_the_defect_angstrom": {"Ga5–Hf212": 3.44, "Ga6–Ga5": 4.47, "Ga6–Hf212": 4.99}, "broken_bonds_angstrom": {"O161–Hf189": 2.94, "Hf189–O204": 3.35}, "largest_move_of_a_host_atom_angstrom": {"within 5 Å": 0.72, "beyond": 0.61}, "localised_orbitals": [{"eV": 1.13, "spin": "both", "filling": 0.0, "share_on_the_near_atoms": 0.67, "largest_shares": {"Ga6": 0.22, "Ga5": 0.22, "O110": 0.03}}, {"eV": 2.07, "spin": "both", "filling": 0.0, "share_on_the_near_atoms": 0.35, "largest_shares": {"Ga5": 0.1, "Ga6": 0.1, "Ga21": 0.03, "As15": 0.03}}], "included_correction_for_periodic_images_eV": 0.2, "near_atoms_angstrom": {"Ga5": [-1.47, 1.5, 1.09], "Ga6": [1.63, -1.72, 1.09], "O175": [-1.36, -0.1, -2.27], "Hf212": [-0.23, 1.63, -2.11], "O109": [-1.53, 2.17, -0.6], "O171": [1.71, 1.22, -1.83], "O110": [2.18, -1.63, -0.65], "Hf185": [-1.15, -2.45, -1.94], "As10": [-2.71, -0.29, 2.15], "As13": [0.12, 2.61, 2.51], "O102": [-2.2, -2.99, -0.01], "O172": [0.28, -1.98, -3.16], "As14": [2.95, -0.19, 2.36], "Hf191": [3.17, -0.2, -2.08], "O101": [2.71, 2.81, 0.37], "As15": [0.09, -3.27, 2.17], "O210": [0.43, 3.56, -1.74], "O214": [-0.99, 2.25, -3.8], "Hf160": [-2.51, -2.21, -6.45], "Hf116": [-5.03, -0.46, -6.04], "O204": [-2.37, -0.65, -7.64], "O161": [-4.63, -2.14, -7.07], "O162": [-2.43, -3.67, -7.94], "Hf156": [-2.7, 0.5, -9.19], "Hf137": [4.94, -3.28, -7.55], "O150": [-3.9, -1.17, -9.86], "Hf189": [-3.5, -3.11, -9.61], "O152": [-1.75, -3.28, -10.55], "O114": [-5.59, -3.34, -9.43], "O122": [-3.86, -5.08, -10.2], "H96": [-4.01, -2.97, -11.76]}}, "change of HSE06's formation energy in a cell of twice the area, eV": 0.0}, {"charge": "+1", "formation_energy_eV": {"HSE06": 4.19, "HISS": 4.35, "r²SCAN": 4.62}, "in_HSE06": {"net_spin_moment_mu_B": 1, "atoms": [{"atom": "Ga6", "bonds_angstrom": {"O110": 1.882, "As14": 2.436, "As15": 2.517}, "bond_angles_degrees": [102.7, 111.9, 124.2], "iao_charge": 0.3, "iao_charge_in_the_clean_stack": 0.6}, {"atom": "Ga5", "bonds_angstrom": {"O109": 1.863, "As13": 2.416, "As10": 2.437}, "bond_angles_degrees": [109.6, 112.8, 128.4], "iao_charge": 0.4, "iao_charge_in_the_clean_stack": 0.62}, {"atom": "Hf212", "bonds_angstrom": {"O214": 1.963, "O171": 2.003, "O109": 2.049, "O210": 2.074, "O175": 2.081}, "iao_charge": 1.5, "iao_charge_in_the_clean_stack": 1.56}, {"atom": "O161", "bonds_angstrom": {"Hf116": 2.024, "Hf137": 2.152, "Hf160": 2.228}, "bond_angles_degrees": [93.7, 112.5, 146.4], "iao_charge": -0.78, "iao_charge_in_the_clean_stack": -0.8}, {"atom": "Hf189", "bonds_angstrom": {"O150": 1.987, "O152": 1.999, "O162": 2.061, "O122": 2.098, "O114": 2.108, "H96": 2.236}, "iao_charge": 1.53, "iao_charge_in_the_clean_stack": 1.54}, {"atom": "O204", "bonds_angstrom": {"Hf156": 1.955, "Hf160": 1.966}, "bond_angles_degrees": [160.4], "iao_charge": -0.75, "iao_charge_in_the_clean_stack": -0.78}], "distances_across_the_defect_angstrom": {"Ga5–Hf212": 3.28, "Ga6–Ga5": 3.54, "Ga6–Hf212": 4.46}, "broken_bonds_angstrom": {"O161–Hf189": 2.88, "Hf189–O204": 3.29}, "largest_move_of_a_host_atom_angstrom": {"within 5 Å": 0.31, "beyond": 0.58}, "hirshfeld_spins": {"Ga6": 0.28, "Ga5": 0.19, "As15": 0.06, "As14": 0.05}, "hyperfine_couplings_MHz": [{"atom": "Ga6", "isotope": "Ga-69", "isotropic": 541.4, "principal_values": [480.3, 481.4, 662.5]}, {"atom": "Ga5", "isotope": "Ga-69", "isotropic": 75.8, "principal_values": [33.4, 34.2, 159.8]}, {"atom": "As15", "isotope": "As-75", "isotropic": 46.2, "principal_values": [25.8, 29.1, 83.5]}, {"atom": "As14", "isotope": "As-75", "isotropic": 27.5, "principal_values": [9.7, 12.7, 60.0]}], "localised_orbitals": [{"eV": -0.42, "spin": "up", "filling": 1.0, "share_on_the_near_atoms": 0.65, "largest_shares": {"Ga6": 0.22, "Ga5": 0.15, "As15": 0.06, "As14": 0.05}}, {"eV": 0.69, "spin": "down", "filling": 0.0, "share_on_the_near_atoms": 0.74, "largest_shares": {"Ga6": 0.25, "Ga5": 0.19, "As15": 0.05, "As14": 0.05}}, {"eV": 1.99, "spin": "up", "filling": 0.0, "share_on_the_near_atoms": 0.47, "largest_shares": {"Ga5": 0.15, "Ga6": 0.1, "As15": 0.04, "As10": 0.04}}, {"eV": 2.27, "spin": "down", "filling": 0.0, "share_on_the_near_atoms": 0.42, "largest_shares": {"Ga5": 0.13, "Ga6": 0.08, "As10": 0.04, "As15": 0.04}}], "included_correction_for_periodic_images_eV": 0.05, "near_atoms_angstrom": {"Ga5": [-1.21, 1.21, 0.99], "Ga6": [1.23, -1.35, 0.9], "Hf212": [-0.22, 1.61, -2.11], "O175": [-1.36, -0.11, -2.3], "O109": [-1.5, 2.13, -0.6], "O110": [2.16, -1.56, -0.72], "O171": [1.74, 1.25, -1.86], "Hf185": [-1.15, -2.43, -1.92], "As10": [-2.71, -0.31, 2.16], "As13": [0.11, 2.57, 2.49], "As14": [2.87, -0.22, 2.3], "O102": [-2.23, -3.01, -0.01], "O172": [0.25, -2.0, -3.18], "Hf191": [3.18, -0.19, -2.07], "As15": [0.08, -3.22, 2.13], "O101": [2.72, 2.81, 0.36], "O210": [0.43, 3.56, -1.76], "O214": [-1.0, 2.24, -3.79], "Hf160": [-2.49, -2.21, -6.44], "Hf116": [-5.03, -0.47, -6.03], "O204": [-2.36, -0.68, -7.66], "O161": [-4.63, -2.15, -7.09], "O162": [-2.42, -3.68, -7.93], "Hf156": [-2.7, 0.5, -9.18], "Hf137": [4.94, -3.28, -7.54], "Hf189": [-3.51, -3.1, -9.57], "O150": [-3.9, -1.17, -9.87], "O152": [-1.76, -3.27, -10.52], "O114": [-5.6, -3.33, -9.43], "O122": [-3.86, -5.07, -10.18], "H96": [-4.01, -2.98, -11.75]}}, "change of HSE06's formation energy in a cell of twice the area, eV": 0.0, "higher_forms_without_the_electronic_search": {"r²SCAN": [{"eV_higher": 0.49, "net_spin_moment_mu_B": 1}]}}, {"charge": "0", "formation_energy_eV": {"HSE06": 3.97, "HISS": 4.33, "r²SCAN": 4.18}, "in_HSE06": {"net_spin_moment_mu_B": 0, "atoms": [{"atom": "Ga6", "bonds_angstrom": {"O110": 1.937, "As14": 2.488, "As15": 2.628, "Ga5": 2.751}, "bond_angles_degrees": [97.7, 101.4, 104.9, 108.2, 113.7, 126.6], "iao_charge": 0.21, "iao_charge_in_the_clean_stack": 0.6}, {"atom": "Ga5", "bonds_angstrom": {"O109": 1.955, "As13": 2.468, "As10": 2.481, "Ga6": 2.751}, "bond_angles_degrees": [100.1, 101.6, 102.2, 104.9, 119.0, 126.3], "iao_charge": 0.24, "iao_charge_in_the_clean_stack": 0.62}, {"atom": "Hf212", "bonds_angstrom": {"O214": 1.977, "O171": 2.009, "O109": 2.017, "O210": 2.076, "O175": 2.093}, "iao_charge": 1.49, "iao_charge_in_the_clean_stack": 1.56}, {"atom": "Hf189", "bonds_angstrom": {"O150": 1.988, "O152": 2.001, "O162": 2.062, "O122": 2.103, "O114": 2.107, "H96": 2.267, "O161": 2.815}, "iao_charge": 1.53, "iao_charge_in_the_clean_stack": 1.54}, {"atom": "O204", "bonds_angstrom": {"Hf156": 1.953, "Hf160": 1.97}, "bond_angles_degrees": [162.0], "iao_charge": -0.75, "iao_charge_in_the_clean_stack": -0.78}], "distances_across_the_defect_angstrom": {"Ga6–Ga5": 2.75, "Ga5–Hf212": 3.14, "Ga6–Hf212": 4.09}, "new_bonds_angstrom": {"Ga5–Ga6": 2.75}, "broken_bonds_angstrom": {"Hf189–O204": 3.22}, "largest_move_of_a_host_atom_angstrom": {"within 5 Å": 0.34, "beyond": 0.53}, "included_correction_for_periodic_images_eV": -0.01, "near_atoms_angstrom": {"Ga5": [-0.93, 0.9, 0.86], "Ga6": [1.0, -1.06, 0.75], "O109": [-1.46, 2.08, -0.61], "Hf212": [-0.21, 1.59, -2.12], "O110": [2.11, -1.51, -0.77], "O175": [-1.37, -0.14, -2.34], "O171": [1.76, 1.26, -1.88], "Hf185": [-1.16, -2.43, -1.92], "As10": [-2.68, -0.28, 2.15], "As13": [0.06, 2.52, 2.45], "As14": [2.81, -0.26, 2.26], "O102": [-2.23, -3.01, -0.02], "As15": [0.11, -3.15, 2.07], "O172": [0.25, -2.02, -3.19], "Hf191": [3.19, -0.18, -2.05], "O101": [2.73, 2.79, 0.36], "O210": [0.42, 3.54, -1.81], "O214": [-1.03, 2.22, -3.8], "Hf160": [-2.48, -2.23, -6.43], "O204": [-2.34, -0.72, -7.7], "O161": [-4.62, -2.16, -7.11], "O162": [-2.4, -3.71, -7.92], "Hf156": [-2.7, 0.49, -9.18], "Hf189": [-3.53, -3.09, -9.53], "O150": [-3.91, -1.17, -9.88], "O152": [-1.79, -3.26, -10.5], "O114": [-5.62, -3.33, -9.43], "O122": [-3.87, -5.07, -10.16], "H96": [-4.01, -2.98, -11.74]}}, "change of HSE06's formation energy in a cell of twice the area, eV": -0.01}, {"charge": "−1", "formation_energy_eV": {"HSE06": 5.75, "HISS": 6.41, "r²SCAN": 5.63}, "in_HSE06": {"net_spin_moment_mu_B": 1, "atoms": [{"atom": "Ga6", "bonds_angstrom": {"O110": 1.984, "As15": 2.679, "As14": 2.689, "Ga5": 2.751, "Hf185": 3.184}, "iao_charge": 0.06, "iao_charge_in_the_clean_stack": 0.6}, {"atom": "Ga5", "bonds_angstrom": {"O109": 1.972, "As13": 2.46, "As10": 2.515, "Ga6": 2.751}, "bond_angles_degrees": [96.0, 102.9, 105.0, 112.1, 118.3, 121.8], "iao_charge": 0.2, "iao_charge_in_the_clean_stack": 0.62}, {"atom": "Hf212", "bonds_angstrom": {"O214": 1.983, "O171": 2.014, "O109": 2.023, "O210": 2.072, "O175": 2.091}, "iao_charge": 1.49, "iao_charge_in_the_clean_stack": 1.56}], "distances_across_the_defect_angstrom": {"Ga6–Ga5": 2.75, "Ga5–Hf212": 3.07, "Ga6–Hf212": 3.85}, "new_bonds_angstrom": {"Ga5–Ga6": 2.75, "Ga6–Hf185": 3.18}, "largest_move_of_a_host_atom_angstrom": {"within 5 Å": 0.58, "beyond": 0.13}, "hirshfeld_spins": {"Ga6": 0.21, "Hf185": 0.18, "Ga5": 0.14, "As15": 0.06}, "hyperfine_couplings_MHz": [{"atom": "Ga5", "isotope": "Ga-69", "isotropic": 1316.6, "principal_values": [1287.9, 1290.9, 1371.1]}, {"atom": "Ga6", "isotope": "Ga-69", "isotropic": 856.8, "principal_values": [802.2, 807.4, 960.7]}, {"atom": "As15", "isotope": "As-75", "isotropic": 341.1, "principal_values": [324.6, 332.5, 366.1]}, {"atom": "As13", "isotope": "As-75", "isotropic": 177.4, "principal_values": [161.7, 165.9, 204.7]}], "localised_orbitals": [{"eV": 1.16, "spin": "up", "filling": 1.0, "share_on_the_near_atoms": 0.73, "largest_shares": {"Ga6": 0.2, "Ga5": 0.15, "Hf185": 0.12, "As15": 0.07}}], "included_correction_for_periodic_images_eV": 0.03, "near_atoms_angstrom": {"Ga6": [0.73, -1.19, 0.45], "Ga5": [-0.92, 0.98, 0.86], "Hf212": [-0.18, 1.58, -2.06], "O109": [-1.49, 2.14, -0.63], "O175": [-1.34, -0.13, -2.34], "O110": [2.23, -1.52, -0.81], "O171": [1.8, 1.24, -1.89], "Hf185": [-1.1, -2.39, -1.86], "As14": [2.64, -0.34, 2.15], "As10": [-2.68, -0.28, 2.14], "As13": [0.03, 2.57, 2.47], "O172": [0.27, -2.03, -3.19], "As15": [0.08, -3.21, 2.08], "Hf191": [3.25, -0.19, -2.05], "O102": [-2.32, -3.09, 0.0], "O101": [2.73, 2.8, 0.37], "O210": [0.49, 3.53, -1.77], "O214": [-0.95, 2.19, -3.78]}}, "change of HSE06's formation energy in a cell of twice the area, eV": -0.01, "higher_forms_without_the_electronic_search": {"r²SCAN": [{"eV_higher": 0.41, "net_spin_moment_mu_B": 1, "new_bonds_angstrom": {"Ga6–Hf185": 3.22}}, {"eV_higher": 0.78, "net_spin_moment_mu_B": 1}, {"eV_higher": 0.81, "net_spin_moment_mu_B": 1, "new_bonds_angstrom": {"Ga4–Ga5": 2.8}}]}}, {"charge": "−2", "formation_energy_eV": {"HSE06": 7.36, "HISS": 8.33, "r²SCAN": 7.0}, "in_HSE06": {"net_spin_moment_mu_B": 0, "atoms": [{"atom": "Ga6", "bonds_angstrom": {"O110": 2.008, "As14": 2.67, "As15": 2.695, "Hf185": 3.214}, "bond_angles_degrees": [85.6, 87.4, 91.4, 92.3, 115.1, 173.0], "iao_charge": -0.02, "iao_charge_in_the_clean_stack": 0.6}, {"atom": "Ga5", "bonds_angstrom": {"O109": 1.964, "As13": 2.558, "As10": 2.605, "Ga4": 2.8}, "bond_angles_degrees": [96.3, 100.3, 100.6, 116.1, 118.0, 126.0], "iao_charge": 0.17, "iao_charge_in_the_clean_stack": 0.62}, {"atom": "Hf212", "bonds_angstrom": {"O109": 1.986, "O214": 1.987, "O171": 2.025, "O210": 2.089, "O175": 2.091}, "iao_charge": 1.51, "iao_charge_in_the_clean_stack": 1.56}], "distances_across_the_defect_angstrom": {"Ga5–Hf212": 3.76, "Ga6–Hf212": 3.87, "Ga6–Ga5": 4.52}, "new_bonds_angstrom": {"Ga4–Ga5": 2.8, "Ga6–Hf185": 3.21}, "largest_move_of_a_host_atom_angstrom": {"within 5 Å": 1.41, "beyond": 0.26}, "localised_orbitals": [{"eV": 0.13, "spin": "both", "filling": 1.0, "share_on_the_near_atoms": 0.67, "largest_shares": {"Ga6": 0.28, "As15": 0.16, "As14": 0.04}}, {"eV": 0.68, "spin": "both", "filling": 1.0, "share_on_the_near_atoms": 0.47, "largest_shares": {"Ga5": 0.25, "As10": 0.08, "As12": 0.08, "Ga4": 0.07}}], "included_correction_for_periodic_images_eV": 0.15, "near_atoms_angstrom": {"Ga6": [0.81, -1.23, 0.46], "Hf212": [-0.2, 1.58, -2.0], "O175": [-1.39, -0.11, -2.35], "O109": [-1.58, 2.2, -0.71], "O171": [1.78, 1.22, -1.83], "O110": [2.34, -1.61, -0.78], "Hf185": [-1.14, -2.35, -1.83], "Ga5": [-2.19, 2.09, 1.16], "As10": [-2.62, -0.28, 2.16], "As14": [2.67, -0.33, 2.16], "As13": [0.0, 2.52, 2.4], "O172": [0.24, -1.99, -3.17], "O102": [-2.27, -3.05, 0.0], "Hf191": [3.23, -0.21, -2.02], "As15": [0.14, -3.25, 2.11], "O101": [2.73, 2.8, 0.37], "O210": [0.48, 3.54, -1.76], "O214": [-0.89, 2.2, -3.75], "Ga4": [-4.4, 3.8, 1.06]}}, "change of HSE06's formation energy in a cell of twice the area, eV": -0.04, "higher_forms_without_the_electronic_search": {"HSE06": [{"eV_higher": 0.06, "net_spin_moment_mu_B": 0, "new_bonds_angstrom": {"Ga5–Ga6": 2.75, "Ga6–Hf185": 2.84}, "broken_bonds_angstrom": {"Ga6–As14": 2.99}}], "r²SCAN": [{"eV_higher": 0.78, "net_spin_moment_mu_B": 0, "new_bonds_angstrom": {"Ga4–Ga5": 2.84, "Hf189–O204": 2.48}}, {"eV_higher": 1.25, "net_spin_moment_mu_B": 0, "new_bonds_angstrom": {"Ga4–O109": 2.0, "Ga6–Hf185": 3.24, "H112–Hf113": 2.34, "Hf189–O204": 2.49}, "broken_bonds_angstrom": {"O109–Hf212": 3.85}}]}}], "to_add_to_HSE06's_formation_energies_eV": {"with O from amorphous HfO₂ that is in equilibrium with the element Hf": -5.2}, "agreement_of_the_functionals": {"formation_energies_of_one_sign": "5 of 5"}, "run_times": ["r²SCAN relaxation in our DFT code (215 atoms): 188 s on 16 vCPUs (AMD EPYC).", "search of the defect's forms with the learned potential PET-MAD, 2 runs (214 atoms): 130 to 243 s each on 16 vCPUs (AMD EPYC, Intel Xeon).", "r²SCAN single point with a search for lower states in our DFT code, 2 runs (214 to 215 atoms): 187 to 206 s each on 32 vCPUs (AMD EPYC).", "r²SCAN rough single points on the proposed forms in our DFT code, 4 runs (214 atoms): 144 to 618 s each on 16 vCPUs (AMD EPYC, AMD EPYC 9755, Intel Xeon).", "r²SCAN relaxation in our DFT code, 29 runs (214 to 215 atoms): 14 to 26 s each on one H100.", "relaxations with a learned potential, and not DFT, 10 runs (214 atoms): 6 to 16 s each on one shared H100.", "r²SCAN single point with a search for lower states in our DFT code, 4 runs (214 atoms): 18 to 29 s each on one H100.", "HSE06 relaxation in our DFT code (215 atoms): 30 s on one H200.", "HSE06 single point with a search for lower states in our DFT code (215 atoms): 75 s on one H200.", "HSE06 relaxation in our DFT code, 12 runs (214 to 430 atoms): 24 to 153 s each on one H100.", "HSE06 single point with a search for lower states in our DFT code, 9 runs (214 atoms): 58 to 79 s each on one H100.", "HISS single point with a search for lower states in our DFT code, 5 runs (214 atoms): 73 to 100 s each on one H100.", "HISS single point with a search for lower states in our DFT code (215 atoms): 84 s on one H200.", "TASK single point with a search for lower states in our DFT code, 5 runs (214 atoms): 19 to 31 s each on one H100.", "TASK single point with a search for lower states in our DFT code (215 atoms): 180 s on 32 vCPUs (AMD EPYC)."]}